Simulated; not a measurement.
{"formula": "K2MgZn2Se4", "space_group": "C2/m", "property": "band gap under pressure", "method": {"name": "r²SCAN+rVV10, from cells of slightly less and more volume with the shape and atoms relaxed, at 0 K", "program": "dft", "known_error": "In our tests of r²SCAN on nine mostly stiff crystals without moments, the gap's dE/d ln V was on average 1.0 eV from the measured one and its dE/dP 7 meV per GPa, though a soft crystal's error per GPa can be many times that."}, "notes": ["The remaining notes are on the crystal's structure and ground state.", "The gap in r²SCAN+rVV10 is typically 20 to 30% too narrow, by our tests."], "structure": {"cell": {"a": 15.407, "b": 3.964, "c": 7.649, "beta": 108.75}, "sites": [["K", "4i", 0.1236, 0, 0.5439], ["Mg", "2a", 0, 0, 0], ["Zn", "4i", 0.3283, 0, 0.019], ["Se", "4i", 0.2082, 0, 0.1869], ["Se", "4i", 0.4816, 0, 0.2268]], "relaxed_in": "r²SCAN+rVV10", "starting_structure": "a calculated one from the Alexandria database"}, "values": {"gap_slope_with_pressure_meV_per_GPa": 64.2, "gap_slope_with_log_volume_eV": -2.15, "least_direct_gap_slope_with_log_volume_eV": -1.69, "hydrostatic_bulk_modulus_GPa": 33.5}, "ground_state": {"method": "r²SCAN+rVV10", "program": "dft", "energy_above_hull_meV_per_atom": 0, "band_gap_eV": 2.49, "magnetic_order": "none"}, "notes_on_the_results": {"notes": ["With 2% less and more volume (steps of 0.02 in ln V), and the shape and atoms relaxed, the pressure changes by +0.70 and −0.64 GPa, which is a bulk modulus of 33.5 GPa. Each 1% of volume changes a by 0.41%, b by 0.23% and c by 0.35%, and the angles too.", "The r²SCAN+rVV10 gap changes by +42 meV when squeezed and by −44 meV when stretched, so dE/d ln V is −2.15 eV and dE/dP is 64.2 meV per GPa.", "The least direct gap changes by +33 meV when squeezed and by −35 meV when stretched, so its dE/d ln V is −1.69 eV and its dE/dP is 50.4 meV per GPa."]}, "run_times": {"this_property": ["r²SCAN+rVV10 relaxation in a fixed cell, 7 runs (9 atoms, 200 k-points): from 5 s (1 step) to 29 s (4 steps) on 16 vCPUs, summing to 1.7 min.", "r²SCAN+rVV10 single point with band energies, 3 runs (9 atoms, 48 k-points): from 19 s (bands at 50 k-points) to 28 s (bands at 48 k-points) on 4 vCPUs (Intel Xeon), summing to 74 s.", "Together these used 32 vCPU-minutes."]}}